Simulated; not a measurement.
{"step": "CHCCHCHO* → CHCCHCO* + H*", "face": "Rh(100)", "about": "Part of a network of reactions for the thermal atomic layer deposition of Rh on itself. The slab was cut from the crystal at rev-vdW-DF2's lattice (a = 3.811 Å), and is 7.6 Å thick, with its lowest 60% of atoms held. In rev-vdW-DF2 its surface energy is 14% above that of the lowest face that was tried, (111). In rev-vdW-DF2's tests of this slab with Cl, CO and an adatom, a finer k-mesh than the energies' moved an energy of adsorption by up to 0.01 eV (0.6%), a wider cell (where the site was the same) by 0.007 eV (0.4%), and more held layers by 0.02 eV (1.1%), where the percentages are of those energies' mean size.", "method": "Plane-wave PAW DFT in our DFT code. rev-vdW-DF2 made the structures and vibrations, from starts that learned potentials proposed, and r²SCAN+rVV10, optB88-vdW and RPBE are single points on those structures. optB88-vdW is close kin to rev-vdW-DF2, so their agreement shows little, and RPBE has no dispersion, so it binds large fragments too weakly. A star marks what is adsorbed. Each fragment is alone in its cell on a clean face, where a film that grows is crowded and rough. Energies are electronic, with no zero-point energy unless they say so. The slab is Rh80, with its lowest 48 atoms held, in a cell of 1.16 nm² by 22.5 Å, with a dipole correction. Its k-mesh is 2×2 shifted for structures and 3×3 for energies, which are extrapolated from a Gaussian smearing of 0.2 eV. Each energy had a search for lower electronic states. rev-vdW-DF2's also tested for a magnet, and the other methods have spin only where it found one. Wavenumbers are with the slab held still, so by the reduced mass the stretch of a bond to one of its atoms is too low, by up to about half where that atom is much the lighter. Reactants and products are each at their lowest found, and apart, from runs that aren't among those timed here. Atoms count as bonded within 1.22 times the sum of their covalent radii plus 0.1 Å, and hollows of different stacking aren't told apart.", "search": "The learned potential PET-MAD began 18 scans and 40 guesses with the bonds half made, and refined the lowest, which it also tried at 24 other places. Another learned potential climbed from 32 copies of the lowest tops. DFT tried 4 of the lowest paths, and a lower one may exist. Moves between sites and conformers are taken to be faster than the step. One calculator jumped between all these structures, which is the likely cause of any warning on its trajectory's energy.", "known_errors": ["Against 15 barriers of small molecules on Ru, Rh, Ir and NiAl, derived from measurements (three are those of functionals that match molecular beams, one of them RPBE), the mean absolute error was 0.41 eV (46% of the mean size) in rev-vdW-DF2, 0.50 (55%) in r²SCAN+rVV10, 0.35 (39%) in optB88-vdW and 0.16 (18%) in RPBE. On average rev-vdW-DF2 put the 7 from the gas 0.56 eV (77%) too low, the 5 splittings on the surface 0.29 eV (31%) too low and the 3 recombinations 0.28 eV (22%) too high. In rev-vdW-DF2, 29 differences between them of over 0.2 eV (0.87 on average) were 58% off, and 86% had the right sign. So rev-vdW-DF2 missed our pass mark (0.2 eV and 25%, with differences under 50% off and 85% right in sign). RPBE met it. Trends between faces are barely tested. No measured case had a halogen, a precursor or a large ligand, or was on Mo or a silicide.", "A random 162 steps were searched again on PET-MAD alone, about three times as hard and from another seed. In rev-vdW-DF2 its top was over 0.1 eV lower (about 14% of a typical barrier) in 24, and that much higher in 11. Only 10 of the lower ones were converged saddles that lead to the products, and those were at most 0.5 eV lower.", "As a test of the program alone, VASP made r²SCAN+rVV10 single points on the same structures for 1099 steps of smaller fragments without spin. Its barriers differed from our DFT code's by a mean 0.004 eV (0.6% of their mean size), and by at most 0.03."], "outcome": "The top is a saddle that was converged on DFT's forces, with a negative curvature along its mode. DFT relaxations from its two sides gave the structures before and after it. Those could stop at 0.05 eV/Å, so either may be a shelf and no true minimum.", "top_above_the_reactants_eV": {"rev-vdW-DF2": 0.66, "r²SCAN+rVV10": 0.75, "optB88-vdW": 0.67, "RPBE": 0.39, "range": "0.36 eV, 58% of their mean size (0.09 eV without RPBE)"}, "reaction_energy_eV": {"rev-vdW-DF2": 0.07, "r²SCAN+rVV10": 0.08, "optB88-vdW": 0.1, "RPBE": -0.1, "range": "0.20 eV, of values near zero (0.03 eV without RPBE)", "signs": "differ, but only by RPBE's"}, "rates": {"about": "By transition-state theory, at kT/h over the highest in free energy of the top and the two sides, with no tunnelling, diffusion or count of equivalent paths. Where two fragments meet, a constant is per site, and is to be multiplied by both coverages. The adsorbate's atoms vibrate harmonically on a rigid slab, with imaginary modes and those under 50 cm⁻¹ raised to that, which understates the entropy of what is loosely bound.", "°C": [200, 300, 400], "forward": {"rev-vdW-DF2_zero_point_change_to_the_top_eV": -0.16, "rev-vdW-DF2_prefactor_over_the_top_at_300_°C_per_s": "3.3e+13", "log10_rate_constant_per_s": {"rev-vdW-DF2": [8.1, 9.1, 9.9], "r²SCAN+rVV10": [7.2, 8.3, 9.2], "optB88-vdW": [8.0, 9.0, 9.8], "RPBE": [11.0, 11.5, 11.9], "range": [3.8, 3.2, 2.7], "range_without_RPBE": [0.9, 0.8, 0.7]}}, "backward": {"rev-vdW-DF2_zero_point_change_to_the_top_eV": 0.02, "rev-vdW-DF2_prefactor_over_the_top_at_300_°C_per_s": "2.7e+12", "log10_rate_constant_per_s": {"rev-vdW-DF2": [6.0, 7.1, 7.9], "r²SCAN+rVV10": [5.2, 6.4, 7.3], "optB88-vdW": [6.2, 7.3, 8.1], "RPBE": [7.1, 8.0, 8.7], "range": [1.9, 1.6, 1.4], "range_without_RPBE": [1.0, 0.9, 0.8]}}}, "in_rev-vdW-DF2": {"apart": {"CHCCHCHO*": "C to 2 Rh (×2); C to 1 Rh (×2); O to 2 Rh", "CHCCHCO*": "C to 2 Rh (×3); C to 1 Rh", "H*": "H to 2 Rh"}, "along_the_path": {"before": {"eV_against_the_top_on_the_structures_mesh": -0.31, "parting_C6–H7_Å": 1.13, "bonded": "C to 2 Rh (×2); C to 1 Rh (×2); O to 1 Rh"}, "top": {"eV_against_the_top_on_the_structures_mesh": 0.0, "parting_C6–H7_Å": 1.34, "bonded": "C to 2 Rh (×2); C to 1 Rh (×2); H to 2 Rh"}, "after": {"eV_against_the_top_on_the_structures_mesh": -0.53, "parting_C6–H7_Å": 3.67, "bonded": "C to 2 Rh (×2); C to 1 Rh (×2); H to 2 Rh"}}, "at_the_top": {"bonds_to_the_slab_Å": {"C1–Rh(s)": [2.05, 2.1], "C3–Rh(s)": [2.01, 2.09], "C4–Rh(s)": [2.18], "C6–Rh(s)": [2.28], "H7–Rh(s)": [1.89, 1.93]}, "own_bonds_Å": {"C1–H2": 1.1, "C1–C3": 1.44, "C3–C4": 1.43, "C4–H5": 1.1, "C4–C6": 1.47, "C6–H7": 1.34, "C6–O8": 1.21}, "bader_charge_e": -0.53, "bader_charges_e": {"C1": -0.22, "H2": 0.07, "C3": -0.19, "C4": -0.07, "H5": 0.08, "C6": 0.86, "H7": -0.03, "O8": -1.04}, "work_function_eV": {"clean": 5.37, "with_it": 5.36}, "d_band_centre_of_the_bonded_atoms_when_clean_eV": -1.69, "largest_move_of_a_slab_atom_Å": 0.17, "wavenumbers_cm-1": "85i 84 168 193 295 331 358 412 468 529 579 688 822 877 909 983 1012 1045 1076 1202 1342 1667 2948 3019", "structure_Å": "C1 0.00 0.00 1.49; H2 -0.01 -0.53 2.46; C3 0.06 1.43 1.44; C4 0.96 2.29 2.14; H5 1.61 1.87 2.91; C6 0.97 3.76 2.14; H7 0.03 4.27 1.33; O8 1.44 4.49 2.99; Rh(s) -1.28 -0.75 0.08; Rh(s) 1.38 -0.75 0.09; Rh(s) -1.31 1.94 0.06; Rh(s) 1.56 1.94 0.08; Rh(s) 1.41 4.63 0.08; Rh(s) -1.33 4.64 0.01"}}, "run_times": ["a search for a fragment's poses with the learned potential PET-MAD (88 atoms): 501 s on 16 vCPUs (AMD EPYC).", "a search for a step's saddles with the learned potential PET-MAD (88 atoms): 600 s on 16 vCPUs (Intel Xeon).", "rev-vdW-DF2 search for a saddle and its ends in our DFT code, with the learned potential PET-MAD choosing the steps, 2 runs (88 atoms): 562 to 1,466 s each on 16 vCPUs (AMD EPYC, Intel Xeon).", "rev-vdW-DF2 relaxation of a slab in our DFT code (80 atoms): 67 s on 16 vCPUs (Intel Xeon).", "rev-vdW-DF2 single point on a slab in our DFT code, with a search for lower electronic states, 3 runs (80 to 88 atoms): 26 to 531 s each on 16 vCPUs (AMD EPYC).", "r²SCAN+rVV10 single point on a slab in our DFT code, with a search for lower electronic states, 2 runs (80 to 88 atoms): 309 to 405 s each on 16 vCPUs (Intel Xeon).", "optB88-vdW single point on a slab in our DFT code, with a search for lower electronic states, 2 runs (80 to 88 atoms): 98 to 151 s each on 16 vCPUs (Intel Xeon).", "RPBE single point on a slab in our DFT code, with a search for lower electronic states, 2 runs (80 to 88 atoms): 41 to 115 s each on 16 vCPUs (Intel Xeon).", "searches for saddles and their ends with a learned potential, and not DFT (88 atoms): 24 s on one shared H100.", "rev-vdW-DF2 force constants of an adsorbate by finite differences in our DFT code, 2 runs (88 atoms): 501 to 605 s each on 16 vCPUs (AMD EPYC)."]}